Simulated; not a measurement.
{"series": "added X (1.5 per nm², or 1/12 for each (1×1) cell of the unreconstructed face), on bare Cu(111)", "what_changes": "the halogen X", "about": "These values are gathered from the members' own records, and the series may have further members that aren't given here. A pair of members is compared in the methods that have both. The methods disagree on it if two put it in opposite orders, each by more than any stated margin, and it's otherwise too close to tell if one is within that margin. Signs are counted likewise. A percentage is null where the mean size is within the margin. Agreement between methods doesn't show that they're right.", "quantities": [{"quantity": "the mean energy of 1/2 X₂(g) → X(surface), in eV", "methods_and_checks": ["r²SCAN+rVV10, on the lowest structures that a search on learned potentials and DFT's relaxations found. A mean or a change counts from the starting surface. RPBE and rev-vdW-DF2 are single points on the r²SCAN+rVV10 structures and lattice, and of those only rev-vdW-DF2 has dispersion. The cell keeps the untreated lattice, so a modified layer can be strained. Energies have no zero-point, thermal or spin–orbit terms, and none is a barrier. Against measurements, r²SCAN+rVV10 overbound atoms on metals by a mean 12% of their bonds (28% for halogens), where RPBE erred by 5%, and its shifts of levels were off by 38%. Both missed our marks."], "members": [{"member": "F", "note": "The added atoms lie on the surface, and break none of its back bonds.", "r²SCAN+rVV10": -3.19, "RPBE": -2.43, "rev-vdW-DF2": -2.81}, {"member": "Cl", "note": "The added atoms lie on the surface, and break none of its back bonds.", "r²SCAN+rVV10": -2.3, "RPBE": -1.46, "rev-vdW-DF2": -1.91}, {"member": "Br", "note": "The added atoms lie on the surface, and break none of its back bonds.", "r²SCAN+rVV10": -2.17, "RPBE": -1.32, "rev-vdW-DF2": -1.79}, {"member": "I", "note": "The added atoms lie on the surface, and break none of its back bonds.", "r²SCAN+rVV10": -2.05, "RPBE": -1.18, "rev-vdW-DF2": -1.7}], "agreement": {"margin": 0.03, "all methods": {"on_each_member's_sign": {"agree": 4, "disagree": 0}, "on_each_pair's_order": {"agree": 6, "disagree": 0}}, "RPBE against r²SCAN+rVV10": {"on_each_member's_sign": {"agree": 4, "disagree": 0}, "on_each_pair's_order": {"agree": 6, "disagree": 0}, "mean_difference": 0.83, "mean_absolute_difference_as_percent_of_the_mean_size": 34.2, "mean_absolute_difference_in_changes_between_members_as_percent_of_their_mean_size": 9.6}, "rev-vdW-DF2 against r²SCAN+rVV10": {"on_each_member's_sign": {"agree": 4, "disagree": 0}, "on_each_pair's_order": {"agree": 6, "disagree": 0}, "mean_difference": 0.375, "mean_absolute_difference_as_percent_of_the_mean_size": 15.4, "mean_absolute_difference_in_changes_between_members_as_percent_of_their_mean_size": 3.4}}}, {"quantity": "the change of the work function, in eV", "methods_and_checks": ["r²SCAN+rVV10, on the lowest structures that a search on learned potentials and DFT's relaxations found. A mean or a change counts from the starting surface. RPBE and rev-vdW-DF2 are single points on the r²SCAN+rVV10 structures and lattice, and of those only rev-vdW-DF2 has dispersion. The cell keeps the untreated lattice, so a modified layer can be strained. Energies have no zero-point, thermal or spin–orbit terms, and none is a barrier. Against measurements, r²SCAN+rVV10 overbound atoms on metals by a mean 12% of their bonds (28% for halogens), where RPBE erred by 5%, and its shifts of levels were off by 38%. Both missed our marks."], "members": [{"member": "F", "r²SCAN+rVV10": 0.2, "RPBE": 0.21, "rev-vdW-DF2": 0.22}, {"member": "Cl", "r²SCAN+rVV10": 0.07, "RPBE": 0.09, "rev-vdW-DF2": 0.08}, {"member": "Br", "r²SCAN+rVV10": -0.01, "RPBE": 0.01, "rev-vdW-DF2": -0.02}, {"member": "I", "r²SCAN+rVV10": -0.18, "RPBE": -0.15, "rev-vdW-DF2": -0.2}], "agreement": {"margin": 0.03, "all methods": {"on_each_member's_sign": {"agree": 3, "disagree": 0, "too_close_to_tell": 1}, "on_each_pair's_order": {"agree": 6, "disagree": 0}}, "RPBE against r²SCAN+rVV10": {"on_each_member's_sign": {"agree": 3, "disagree": 0, "too_close_to_tell": 1}, "on_each_pair's_order": {"agree": 6, "disagree": 0}, "mean_difference": 0.02, "mean_absolute_difference_as_percent_of_the_mean_size": 17.4, "mean_absolute_difference_in_changes_between_members_as_percent_of_their_mean_size": 4.9}, "rev-vdW-DF2 against r²SCAN+rVV10": {"on_each_member's_sign": {"agree": 3, "disagree": 0, "too_close_to_tell": 1}, "on_each_pair's_order": {"agree": 6, "disagree": 0}, "mean_difference": 0.0, "mean_absolute_difference_as_percent_of_the_mean_size": 13.0, "mean_absolute_difference_in_changes_between_members_as_percent_of_their_mean_size": 11.5}}}, {"quantity": "the energy to take off Cu(g), in eV", "methods_and_checks": ["r²SCAN+rVV10. Each value is one local removal from the lowest structure that a search found, with ligands from within 5 Å. What stays behind was only relaxed, so a value is an upper bound, and can jump by several eV between members with the atom that was within reach and how well its hole heals. All the methods share those structures, so their agreement doesn't make such a jump a trend in etching. None has been checked against a measurement. RPBE and rev-vdW-DF2 are single points on the r²SCAN+rVV10 structures and lattice, and of those only rev-vdW-DF2 has dispersion. The cell keeps the untreated lattice, so a modified layer can be strained. Energies have no zero-point, thermal or spin–orbit terms, and none is a barrier."], "members": [{"member": "F", "note": "Bonds cut: 9 Cu–Cu and 1 Cu–F.", "r²SCAN+rVV10": 4.83, "RPBE": 3.42, "rev-vdW-DF2": 4.13}, {"member": "Cl", "note": "Bonds cut: 9 Cu–Cu and 1 Cu–Cl.", "r²SCAN+rVV10": 4.85, "RPBE": 3.49, "rev-vdW-DF2": 4.17}, {"member": "Br", "note": "Bonds cut: 9 Cu–Cu and 1 Cu–Br.", "r²SCAN+rVV10": 4.84, "RPBE": 3.52, "rev-vdW-DF2": 4.16}, {"member": "I", "note": "Bonds cut: 9 Cu–Cu and 1 Cu–I.", "r²SCAN+rVV10": 4.74, "RPBE": 3.48, "rev-vdW-DF2": 4.07}], "agreement": {"margin": 0.03, "all methods": {"on_each_member's_sign": {"agree": 4, "disagree": 0}, "on_each_pair's_order": {"agree": 1, "disagree": 1, "too_close_to_tell": 4}}, "RPBE against r²SCAN+rVV10": {"on_each_member's_sign": {"agree": 4, "disagree": 0}, "on_each_pair's_order": {"agree": 1, "disagree": 1, "too_close_to_tell": 4}, "mean_difference": -1.34, "mean_absolute_difference_as_percent_of_the_mean_size": 27.8, "mean_absolute_difference_in_changes_between_members_as_percent_of_their_mean_size": 144.1}, "rev-vdW-DF2 against r²SCAN+rVV10": {"on_each_member's_sign": {"agree": 4, "disagree": 0}, "on_each_pair's_order": {"agree": 3, "disagree": 0, "too_close_to_tell": 3}, "mean_difference": -0.682, "mean_absolute_difference_as_percent_of_the_mean_size": 14.2, "mean_absolute_difference_in_changes_between_members_as_percent_of_their_mean_size": 26.5}}}, {"quantity": "the energy to take off CuX(g), in eV", "methods_and_checks": ["r²SCAN+rVV10. Each value is one local removal from the lowest structure that a search found, with ligands from within 5 Å. What stays behind was only relaxed, so a value is an upper bound, and can jump by several eV between members with the atom that was within reach and how well its hole heals. All the methods share those structures, so their agreement doesn't make such a jump a trend in etching. None has been checked against a measurement. RPBE and rev-vdW-DF2 are single points on the r²SCAN+rVV10 structures and lattice, and of those only rev-vdW-DF2 has dispersion. The cell keeps the untreated lattice, so a modified layer can be strained. Energies have no zero-point, thermal or spin–orbit terms, and none is a barrier."], "members": [{"member": "F", "note": "Bonds cut: 9 Cu–Cu and 3 Cu–F. It had none of its 1 ligand, and took 1 from other atoms.", "r²SCAN+rVV10": 4.78, "RPBE": 3.02, "rev-vdW-DF2": 3.92}, {"member": "Cl", "note": "Bonds cut: 9 Cu–Cu and 2 Cu–Cl. It had 1 of its 1 ligand already.", "r²SCAN+rVV10": 4.76, "RPBE": 2.93, "rev-vdW-DF2": 3.95}, {"member": "Br", "note": "Bonds cut: 9 Cu–Cu and 3 Cu–Br. It had none of its 1 ligand, and took 1 from other atoms.", "r²SCAN+rVV10": 4.84, "RPBE": 3.0, "rev-vdW-DF2": 4.03}, {"member": "I", "note": "Bonds cut: 9 Cu–Cu and 3 Cu–I. It had none of its 1 ligand, and took 1 from other atoms.", "r²SCAN+rVV10": 4.97, "RPBE": 3.08, "rev-vdW-DF2": 4.16}], "agreement": {"margin": 0.03, "all methods": {"on_each_member's_sign": {"agree": 4, "disagree": 0}, "on_each_pair's_order": {"agree": 4, "disagree": 0, "too_close_to_tell": 2}}, "RPBE against r²SCAN+rVV10": {"on_each_member's_sign": {"agree": 4, "disagree": 0}, "on_each_pair's_order": {"agree": 4, "disagree": 0, "too_close_to_tell": 2}, "mean_difference": -1.83, "mean_absolute_difference_as_percent_of_the_mean_size": 37.8, "mean_absolute_difference_in_changes_between_members_as_percent_of_their_mean_size": 58.0}, "rev-vdW-DF2 against r²SCAN+rVV10": {"on_each_member's_sign": {"agree": 4, "disagree": 0}, "on_each_pair's_order": {"agree": 5, "disagree": 0, "too_close_to_tell": 1}, "mean_difference": -0.822, "mean_absolute_difference_as_percent_of_the_mean_size": 17.0, "mean_absolute_difference_in_changes_between_members_as_percent_of_their_mean_size": 21.7}}}]}